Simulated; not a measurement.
{"formula": "Ca2Pd(PO4)2", "space_group": "C2/m", "property": "Seebeck coefficient against doping and temperature", "of": {"carriers": "electrons"}, "method": {"name": "Boltzmann equation at a constant relaxation time, on r²SCAN's bands with spin–orbit coupling", "program": "The DFT code and BoltzTraP2 26.3.1", "known_error": "In our only tests with gaps over 1 eV in r²SCAN, on three oxides and TiCoSb, whose gaps reach 2.2 eV, it fell short of all 14 measured coefficients, typically by a third."}, "notes": ["BoltzTraP2 interpolated the bands from 238 k-points that symmetry leaves distinct, and misses further points near the edges by about 1 meV.", "Each mass is that of one parabolic band with as many electrons and the same conductivity or Seebeck coefficient.", "While one sign of carrier conducts, the coefficient depends on how the relaxation time changes with energy, and not on its length. The second set of values has scattering in proportion to the density of states, which in doped crystals missed measurements by more, nearly always falling short, and sometimes had the wrong sign.", "The highest power factor is sought among the dopings of 10¹⁷ to 10²¹ per cm³ that give the coefficient the carriers' own sign, and leave the Fermi level within 0.5 eV of the gap.", "Doping only moves the Fermi level in the static crystal's bands, which is crude at 10²¹ per cm³. Phonon drag and polarons are left out, and whether the crystal can be so doped or so heated isn't calculated.", "The remaining notes are on the crystal's structure and ground state.", "In our tests on compounds of Rh, Ir, Pd, Pt or Au with oxygen or a halogen, the gap in r²SCAN was typically 30 to 50% narrower than HSE06's, which may itself be too wide."], "caution": "Some of these results are doubtful; see the notes after them.", "values": {"net_doping_per_cm3": [1e+18, 1e+19, 1e+20, 1e+21], "seebeck_coefficient_microvolt_per_K": {"300 K": [-738, -540, -340, -133], "600 K": [-769, -571, -372, -166], "900 K": [-785, -587, -388, -182]}, "seebeck_coefficient_with_scattering_by_density_of_states_microvolt_per_K": {"300 K": [-772, -574, -375, -170], "600 K": [-805, -606, -407, -200], "900 K": [-816, -618, -419, -212]}, "seebeck_coefficient_by_axis_microvolt_per_K": {"best conducting": {"300 K": [-739, -540, -341, -134], "600 K": [-770, -571, -372, -166], "900 K": [-785, -587, -388, -183]}, "second": {"300 K": [-713, -515, -317, -121], "600 K": [-760, -561, -363, -160], "900 K": [-784, -585, -386, -185]}, "third": {"300 K": [-682, -483, -283, -73], "600 K": [-715, -516, -317, -112], "900 K": [-735, -536, -337, -131]}}, "conductivity_over_relaxation_time_1e18_per_ohm_m_s": {"300 K": [0.011, 0.11, 1.1, 11], "600 K": [0.011, 0.11, 1.1, 11], "900 K": [0.011, 0.11, 1.1, 10]}, "conductivity_over_relaxation_time_by_axis_1e18_per_ohm_m_s": {"best conducting": {"300 K": [0.034, 0.34, 3.4, 33], "600 K": [0.032, 0.32, 3.2, 32], "900 K": [0.031, 0.31, 3.1, 31]}, "second": {"300 K": [0.00044, 0.0044, 0.044, 0.38], "600 K": [0.00038, 0.0037, 0.037, 0.35], "900 K": [0.00035, 0.0035, 0.035, 0.34]}, "third": {"300 K": [0.00032, 0.0032, 0.031, 0.21], "600 K": [0.0002, 0.002, 0.019, 0.15], "900 K": [0.00015, 0.0015, 0.015, 0.12]}}, "fermi_level_above_the_conduction_band_bottom_eV": {"300 K": [-0.17, -0.11, -0.05, 0.03], "600 K": [-0.37, -0.25, -0.13, 0.01], "900 K": [-0.58, -0.41, -0.22, -0.02]}, "conductivity_mass_in_electron_masses": {"300 K": [2.5, 2.5, 2.5, 2.5], "600 K": [2.6, 2.6, 2.6, 2.6], "900 K": [2.7, 2.7, 2.7, 2.7]}, "seebeck_mass_in_electron_masses": {"300 K": [6.6, 6.6, 6.5, 5.2], "600 K": [4.2, 4.2, 4.2, 3.5], "900 K": [3.2, 3.2, 3.1, 2.7]}, "highest_power_factor_over_relaxation_time_1e10_W_per_m_K2_s": {"300 K": 22, "600 K": 30, "900 K": 34}, "doping_at_that_power_factor_per_cm3": {"300 K": 6e+20, "600 K": 8e+20, "900 K": 9e+20}, "seebeck_coefficient_at_that_power_factor_microvolt_per_K": {"300 K": -184, "600 K": -191, "900 K": -190}, "gap_of_these_bands_eV": 1.97}, "structure": {"cell": {"a": 11.203, "b": 5.095, "c": 6.298, "beta": 107.99}, "sites": [["Ca", "4i", 0.3349, 0, 0.2786], ["Pd", "2a", 0, 0, 0], ["P", "4i", 0.3465, 0, 0.7756], ["O", "4i", 0.2147, 0, 0.6108], ["O", "4i", 0.4478, 0, 0.6629], ["O", "8j", 0.1425, 0.258, 0.0656]], "relaxed_in": "r²SCAN", "starting_structure": "a calculated one, made by putting other elements into a structure from the Materials Project or the Crystallography Open Database and relaxing it with the learned potential PET-OMat"}, "ground_state": {"method": "r²SCAN", "program": "dft", "energy_above_hull_meV_per_atom": 37, "magnetic_order": "none"}, "notes_on_the_results": {"notes": ["The bands have a gap of 1.97 eV, against a gap of 2.01 eV without spin–orbit coupling.", "Within 0.3 eV of their bottom, the conduction bands have minima at the zone-boundary point k = (0.5, 0.5, −0.5) (one valley). Here k is in the reciprocal axes of the conventional cell. Valleys with a barrier of under 15 meV between them count as one.", "The values without an axis are for grains of all orientations side by side. In so low a symmetry the axes are the conductivity's principal ones, which are found anew at each doping and temperature. It can conduct under 5% as well along the second and along the third as it does at best, so the coefficient there is of little use."]}, "run_times": {"this_property": ["r²SCAN+SOC single point with band energies, 2 runs (13 atoms, 50 k-points): 10 s (bands at 72 k-points) and 17 s (bands at 190 k-points) on 16 vCPUs (AMD EPYC).", "BoltzTraP2, band interpolation and Boltzmann transport (13 atoms, 5 bands, 238 irreducible k-points): 4 s on 4 vCPUs (Intel Xeon).", "BoltzTraP2, band interpolation and search for valleys (13 atoms, 5 bands, 238 irreducible k-points): 2 s on 4 vCPUs (Intel Xeon).", "Together these used 7.6 vCPU-minutes."]}}